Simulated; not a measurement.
{"material": "amorphous Bi₆₉Si₁₆Nb₁₅ oxide", "nominal_atomic_percent": {"Bi": 25.27, "Nb": 5.49, "O": 63.37, "Si": 5.86}, "how_its_cells_were_made": "The learned potential PET-MAD-S 1.6 cooled 6 melts of about 101 atoms (starting temperature 3400 to 4200 K) at 76 to 93 K/ps, with its pressure corrected to DFT's, to 45% of their starting temperature, and then to 300 K in a few ps. VASP, in r²SCAN+rVV10 without spin, then relaxed each glass's atoms and volume at 0 K. Springs kept the hot anions from pairing. So fast a quench leaves more disorder than a real glass has, and the composition may really crystallise or unmix.", "cell": "Number 2 of 6. One cell's values scatter about the glass's.", "atoms_in_the_cell": {"Bi": 26, "Nb": 6, "O": 66, "Si": 6}, "structure": {"method": "A learned potential's quench, last relaxed in r²SCAN+rVV10 by our DFT code.", "cubic_cell_side_angstrom": 11.718, "positions_angstrom": {"Bi": [[8.5, 0.06, 1.84], [8.81, 5.31, 10.74], [2.15, 9.13, 9.62], [7.56, 8.93, 4.81], [5.5, 11.59, 7.68], [5.11, 10.35, 11.15], [10.58, 2.56, 0.6], [4.48, 8.05, 7.03], [0.78, 4.54, 4.33], [11.19, 9.36, 3.67], [7.74, 8.46, 0.62], [8.79, 6.15, 6.9], [1.43, 4.21, 8.18], [4.67, 9.33, 2.96], [6.87, 3.45, 0.98], [4.65, 6.65, 10.51], [1.06, 5.89, 0.1], [7.62, 3.5, 5.12], [2.28, 11.16, 1.6], [8.58, 0.22, 10.23], [5.9, 6.01, 2.96], [3.61, 2.86, 5.81], [0.61, 7.44, 6.44], [3.49, 1.7, 9.95], [9.33, 5.9, 3.24], [10.42, 10.89, 6.85]], "Nb": [[10.5, 8.12, 9.79], [7.72, 8.7, 8.83], [10.43, 1.76, 4.46], [6.51, 0.4, 4.47], [10.05, 2.98, 8.06], [2.41, 3.26, 1.69]], "O": [[9.66, 3.63, 4.45], [4.43, 10.08, 6.79], [5.67, 1.6, 5.61], [6.97, 10.88, 5.83], [1.44, 0.94, 10.09], [7.03, 4.13, 3.09], [10.48, 1.16, 9.32], [8.22, 2.09, 8.8], [1.93, 4.32, 6.17], [10.57, 11.55, 4.59], [1.61, 8.99, 3.38], [4.84, 4.55, 6.17], [7.93, 5.78, 4.89], [2.36, 7.22, 10.73], [7.36, 10.64, 0.34], [9.63, 9.24, 8.17], [9.03, 6.93, 9.03], [7.68, 7.35, 2.8], [9.82, 9.25, 1.39], [0.45, 2.32, 4.53], [8.45, 1.59, 0.22], [6.61, 1.24, 2.35], [0.23, 7.83, 8.69], [4.37, 2.59, 1.94], [9.09, 4.12, 0.94], [7.04, 3.97, 10.35], [10.1, 3.88, 9.89], [0.44, 11.33, 7.98], [1.08, 6.77, 2.0], [10.21, 1.71, 2.5], [2.91, 10.05, 11.61], [7.3, 8.28, 7.06], [0.28, 10.57, 1.55], [5.92, 3.3, 8.11], [10.46, 7.33, 4.31], [4.24, 8.44, 9.29], [10.06, 1.79, 6.49], [4.62, 0.36, 3.51], [0.56, 3.86, 1.73], [1.78, 6.66, 4.55], [4.57, 0.21, 0.84], [3.95, 11.49, 9.31], [10.16, 11.5, 0.04], [6.67, 7.76, 10.13], [3.61, 7.4, 2.69], [10.66, 6.77, 11.12], [6.02, 1.48, 10.01], [2.63, 3.91, 3.51], [3.14, 2.56, 7.96], [8.16, 1.31, 4.39], [1.94, 1.54, 1.09], [6.8, 10.37, 3.3], [11.56, 9.38, 10.91], [6.29, 5.59, 0.92], [4.43, 5.5, 8.68], [11.14, 4.54, 7.44], [5.51, 8.73, 1.08], [2.39, 8.14, 7.23], [5.61, 8.23, 4.56], [11.64, 9.37, 5.87], [2.87, 4.45, 0.34], [8.91, 9.18, 10.46], [6.8, 10.35, 8.91], [8.7, 4.05, 7.24], [6.77, 5.81, 7.54], [0.41, 2.35, 8.09]], "Si": [[10.87, 10.12, 0.48], [0.35, 0.92, 8.94], [6.82, 2.72, 9.33], [5.51, 4.82, 7.65], [5.0, 1.11, 2.12], [2.05, 7.43, 3.14]]}}, "density": {"method": "The volume that VASP's r²SCAN+rVV10 gave after the learned potential's quench.", "known_error": "It was 4% from the measured density (root mean square) in 45 oxide glasses and dense films.", "g_per_cm3": 7.45}, "thermal_conductivity": {"method": "Calculated by the harmonic theory of Allen and Feldman, in r²SCAN+rVV10 without spin, by our plane-wave PAW DFT code. That relaxed the cell's atoms again at its volume, to 0.003 eV/Å, and found its force constants by perturbation theory, at 500 eV and Γ. They were interpolated to 4×4×4 wavevectors, with the long-ranged forces of the Born charges. A mode's diffusivity sums its couplings to the others by the heat flux, and we gave that sum's delta function a Gaussian's standard deviation of 0.9 meV, which is four spacings of the lower half of the modes. The modes have Bose–Einstein statistics, and the structure is frozen at every temperature. Anharmonicity, the long free paths of sound waves, any electrons' heat and a film's interfaces are left out.", "known_error": "It usually reads low, and it failed its check on films. For about 55 bulk oxide glasses at room temperature, it gave a median 0.8 of the measured value, and 0.65 to 1.1 for eight in ten. About a quarter of those were measured as diffusivities, which we multiplied by our own heat capacities. For 19 oxide and nitride films the median was 0.8 too, but that range was 0.5 to 1.6, and it predicted the changes between one laboratory's films no better than assuming none. In–Zn and In–Ga–Zn oxides read 0.45 to 0.75, and no oxide of Hf or Zr could be checked. Other temperatures are nearly unchecked, and the cold values can be much lower still, as Si₃N₄'s was at 100 K.", "at_300_k_w_per_m_k": 0.576, "along_x_y_and_z_at_300_k_w_per_m_k": [0.558, 0.59, 0.58], "by_temperature_w_per_m_k": {"100 K": 0.304, "150 K": 0.41, "200 K": 0.486, "250 K": 0.539, "300 K": 0.576, "400 K": 0.621, "500 K": 0.646, "600 K": 0.66}}, "dielectric_response": {"method": "Perturbation theory in r²SCAN+rVV10 by our DFT code, on a shifted 2×2×2 mesh, with the ions' part from the harmonic modes at Γ. One soft mode can dominate that part in a cell.", "known_error": "These weren't themselves checked against measurements. In 356 oxide cells both constants were a median 2% above those of a method in VASP, whose static constant erred by about 25% against measured oxides. That one was 1.6 to 1.8 times too high for five of nine films with much La or Zr, and only 0.4 to 0.6 of the four highest measured constants, those of Nb₂O₅, SrTa₂O₆, LaLuO₃ and a bismuth borate.", "electronic_dielectric_constant": 4.96, "static_dielectric_constant": 33.2, "mean_born_charges_e": {"Bi": 4.23, "Nb": 6.12, "O": -2.55, "Si": 3.56}}, "run_times": ["r²SCAN+rVV10 relaxation, perturbation theory with a field and Allen–Feldman sums in our DFT code (104 atoms): 840 s on 16 vCPUs (AMD EPYC)."]}